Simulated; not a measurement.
{"material": "LaZn on BP(001)", "family": "metallic compounds on III–V and II–VI semiconductors", "design": {"semiconductor": "BP", "face": "(001)", "contact": "LaZn"}, "name": "LaZn on BP(001)", "semiconductor": "BP", "semiconductor_face": "(001)", "contact": "LaZn", "contact_structure": "relaxed from COD 9008827", "contact_space_group": "Pm-3m", "spin": "none, so any magnetic order is left out", "terminating_element": null, "segregated_element": null, "method": "Periodic cells of alternating semiconductor and contact, each with two interfaces and its own orientation of the contact, which takes the strain. The learned potential PET-MAD chose each cell's endings and arrangement. Our DFT code then relaxed all but the semiconductor's middle in r²SCAN (PAW, 480 eV). That build's own runs of the bulk crystals set its energies and levels against tables of the crystals' lattices, energies of formation and HSE06 band edges. Those tables and the comparison with measurements were made beforehand, with older builds of our DFT code. The potential searched each cell twice, on slabs with 6 and with 12 Å of the contact, and the first structure was kept unless the second was over 0.02 J/m² lower by that potential. A barrier joins r²SCAN's Fermi level to the bulk's HSE06 band edges through the electrostatic potential in that middle, with spin–orbit coupling in the valence edge. It and the interface energy are means of the cell's two interfaces. The interface energy is against the bulk semiconductor and the strained contact, whose strain energy is the learned potential's, at the chemical potentials given, which are in the middle of any range that is left free, and against the pure element for any added atoms. That with no reservoir has each cell at the potentials that favour it least, of those that the two crystals allow. A relaxation has settled once its forces are under 0.12 eV/Å and the next step promises under 0.03 eV, or once they are under 0.35 eV/Å and two steps have gained under 0.03 eV.", "check_against_measurements": {"summary": "This method failed its comparison with measurements on such contacts. Against 47 published barriers of cleanly laid contacts on III–V crystals, nearly all pure metals and two on an antimony-covered face, it was 0.30 eV off (root mean square), and 0.19 eV too low on average. The difference between two contacts on one crystal was 0.22 eV off, which is worse than the 0.17 eV of predicting none, though the difference between two semiconductors under one metal did beat that. These compounds, the ordered alloys and interface energies are unchecked. So these values are this method's, and aren't known to be a real contact's.", "properties": {}}, "notes": ["every interface is clean and at 0 K; the search lets the outer 3 to 4 Å of each crystal mix, which for a reactive metal can take up most or all of the contact, as that may be only 11 Å thick", "the search is short and can miss the lowest arrangement, and the barriers have no image lowering or band bending", "the k-mesh is shifted to leave out the zone's centre, so states at a band's very edge aren't sampled; a negative barrier means that the Fermi level lies in the band, and its size is rough", "VASP supplied the band edges' small steps from the k-mesh to the true extrema, and the spin–orbit shift"], "caution": "Some of these results are doubtful; see the notes after them.", "electron_barrier_eV": 0.73, "hole_barrier_eV": 1.22, "hse06_band_gap_eV": 1.95, "interface_energy_J_per_m2": -0.7, "interface_energy_with_no_reservoir_J_per_m2": 0.0, "values_are": "means over the cells", "cells_without_a_result": 0, "barrier_standard_error_eV": 0.08, "barrier_standard_error_is": "from the 0.14 eV by which such a contact's cells usually scatter", "chemical_potentials_against_the_elements_eV": {"B": -0.48, "P": -0.48, "La": -0.34, "Zn": -0.34}, "cells": [{"contact_face": "(110)", "contact_strains_percent": [4.6, -1.4], "area_angstrom2": 61.6, "formula": "B60La19P69Zn16", "electron_barrier_eV": 0.79, "hole_barrier_eV": 1.15, "interface_energy_J_per_m2": -0.73, "rough_electron_barriers_at_the_semiconductors_upper_and_lower_faces_from_the_field_in_its_middle_eV": [0.63, 0.96], "k_mesh": [4, 4, 1], "largest_force_eV_per_angstrom": 0.116, "relaxation_settled": true, "thickest_mixed_layer_angstrom": 3.9, "contact_atoms": 35, "contact_atoms_over_3.6_angstrom_from_the_semiconductors": 18, "structure_from_the_learned_potential": {"lattice_angstrom": [[6.409, 0.0, 0.0], [0.0, 9.614, 0.0], [3.561, 1.763, 41.103]], "species": ["Zn", "P", "La", "La", "Zn", "Zn", "Zn", "P", "La", "La", "La", "La", "P", "P", "P", "P", "P", "P", "B", "B", "B", "B", "B", "B", "P", "P", "P", "P", "P", "P", "B", "B", "B", "B", "B", "B", "P", "P", "P", "P", "P", "P", "B", "B", "B", "B", "B", "B", "P", "P", "P", "P", "P", "P", "B", "B", "B", "B", "B", "B", "P", "P", "P", "P", "P", "P", "B", "B", "B", "B", "B", "B", "P", "P", "P", "P", "P", "P", "B", "B", "B", "B", "B", "B", "P", "P", "P", "P", "P", "P", "B", "B", "B", "B", "B", "B", "P", "P", "P", "P", "P", "P", "B", "B", "B", "B", "B", "B", "P", "P", "P", "P", "P", "P", "B", "B", "B", "B", "B", "B", "P", "P", "P", "P", "P", "P", "B", "B", "B", "B", "B", "B", "P", "P", "P", "P", "P", "P", "La", "La", "La", "La", "P", "Zn", "Zn", "Zn", "La", "La", "Zn", "La", "Zn", "Zn", "Zn", "Zn", "Zn", "La", "La", "La", "Zn", "Zn", "Zn", "La", "La", "La"], "cartesian_positions_angstrom": [[1.736, 3.491, -15.462], [3.511, 7.196, -15.711], [4.804, 0.223, -15.329], [0.449, 6.328, -15.443], [1.636, 0.472, -14.864], [5.716, 3.317, -14.579], [3.57, 5.261, -14.234], [0.113, 8.279, -13.396], [3.179, 2.77, -12.834], [3.177, 7.987, -12.635], [6.39, 5.295, -11.95], [0.015, 1.143, -11.842], [4.789, 3.249, -10.377], [1.61, 3.258, -10.375], [1.664, 6.867, -10.142], [4.756, 6.866, -10.144], [4.75, 9.144, -10.128], [1.672, 9.145, -10.12], [6.406, 3.208, -9.224], [3.203, 3.22, -9.186], [0.003, 6.508, -9.065], [0.006, 9.507, -9.056], [3.208, 6.505, -8.986], [3.211, 9.515, -8.972], [6.411, 1.595, -8.035], [6.409, 4.815, -8.029], [3.204, 1.607, -8.013], [3.206, 4.814, -8.005], [0.004, 8.006, -7.818], [3.21, 8.008, -7.766], [4.811, 1.601, -6.864], [1.599, 1.601, -6.861], [1.598, 4.812, -6.858], [4.812, 4.812, -6.857], [4.819, 8.01, -6.705], [1.598, 8.009, -6.706], [1.598, 3.206, -5.71], [1.597, 6.38, -5.649], [1.597, 0.029, -5.653], [4.813, 3.205, -5.711], [4.814, 6.381, -5.649], [4.813, 0.03, -5.654], [3.205, 0.015, -4.527], [3.206, 3.205, -4.56], [3.206, 6.395, -4.525], [6.409, 0.018, -4.522], [6.41, 3.205, -4.556], [6.41, 6.393, -4.519], [3.205, 1.602, -3.399], [3.205, 4.807, -3.399], [3.205, 8.012, -3.399], [6.409, 1.602, -3.399], [6.409, 4.807, -3.399], [6.409, 8.012, -3.399], [4.807, 8.012, -2.266], [4.807, 1.602, -2.266], [4.807, 4.807, -2.266], [1.602, 8.012, -2.266], [1.602, 1.602, -2.266], [1.602, 4.807, -2.266], [4.807, 9.614, -1.133], [4.807, 3.205, -1.133], [4.807, 6.409, -1.133], [1.602, 9.614, -1.133], [1.602, 3.205, -1.133], [1.602, 6.409, -1.133], [0.0, 6.409, 0.0], [0.0, 0.0, 0.0], [0.0, 3.205, 0.0], [3.205, 6.409, 0.0], [3.205, 0.0, 0.0], [3.205, 3.205, 0.0], [0.0, 8.012, 1.133], [0.0, 1.602, 1.133], [0.0, 4.807, 1.133], [3.205, 8.012, 1.133], [3.205, 1.602, 1.133], [3.205, 4.807, 1.133], [1.602, 4.807, 2.266], [1.602, 8.012, 2.266], [1.602, 1.602, 2.266], [4.807, 4.807, 2.266], [4.807, 8.012, 2.266], [4.807, 1.602, 2.266], [1.602, 6.409, 3.399], [1.602, 0.0, 3.399], [1.602, 3.205, 3.399], [4.807, 6.409, 3.399], [4.807, 0.0, 3.399], [4.807, 3.205, 3.399], [3.204, 3.205, 4.53], [3.204, 6.409, 4.53], [3.204, 0.001, 4.525], [-0.0, 3.205, 4.542], [-0.0, 6.411, 4.542], [0.0, 0.0, 4.539], [3.204, 4.807, 5.664], [3.204, 8.015, 5.657], [3.204, 1.599, 5.655], [-0.002, 4.808, 5.683], [-0.001, 8.015, 5.683], [-0.001, 1.599, 5.681], [1.62, 1.596, 6.801], [4.787, 1.597, 6.802], [1.619, 8.019, 6.805], [4.788, 8.018, 6.805], [4.793, 4.806, 6.81], [1.613, 4.807, 6.81], [4.784, 3.191, 7.936], [1.621, 3.191, 7.934], [4.785, 6.418, 7.937], [1.621, 6.42, 7.937], [1.623, 0.003, 7.95], [4.783, 0.003, 7.95], [6.407, 3.174, 9.014], [6.408, 6.433, 9.022], [6.407, 0.009, 9.032], [3.201, 3.197, 9.123], [3.203, 6.41, 9.123], [3.203, 0.003, 9.151], [6.406, 4.796, 10.058], [6.407, 8.045, 10.151], [6.405, 1.584, 10.167], [3.201, 4.802, 10.281], [3.201, 7.995, 10.302], [3.202, 1.619, 10.309], [4.905, 4.791, 11.28], [1.496, 4.791, 11.28], [1.529, 8.035, 11.377], [4.874, 8.036, 11.376], [1.537, 1.595, 11.394], [4.864, 1.595, 11.396], [5.288, 6.353, 12.407], [1.109, 6.355, 12.412], [1.16, 3.251, 12.461], [5.24, 3.252, 12.465], [1.39, 0.01, 12.585], [5.009, 0.013, 12.586], [3.207, 7.548, 13.917], [3.182, 1.967, 14.219], [0.02, 4.767, 14.919], [0.024, 9.233, 15.234], [3.202, 5.102, 15.636], [3.274, 9.227, 16.399], [4.762, 6.925, 16.68], [0.479, 2.192, 16.774], [1.593, 6.779, 17.839], [3.337, 3.541, 18.005], [1.861, 0.491, 18.149], [5.237, 0.065, 18.676], [0.026, 4.01, 18.354], [4.837, 6.297, 19.071], [-0.144, 7.899, 20.953], [3.156, 5.037, 20.808], [4.6, 2.458, 20.72], [2.958, 8.174, 20.756], [6.399, 4.9, 21.182], [1.482, 1.946, 20.984], [4.466, 6.635, 22.938], [0.154, 3.44, 23.928], [2.286, 0.01, 23.411], [1.128, 6.455, 23.835], [3.569, 3.715, 23.616], [5.464, 0.463, 23.057]]}, "structure_relaxed_in_r2scan": {"lattice_angstrom": [[6.409, 0.0, 0.0], [0.0, 9.614, 0.0], [3.505, 1.59, 41.265]], "species": ["Zn", "P", "La", "La", "Zn", "Zn", "Zn", "P", "La", "La", "La", "La", "P", "P", "P", "P", "P", "P", "B", "B", "B", "B", "B", "B", "P", "P", "P", "P", "P", "P", "B", "B", "B", "B", "B", "B", "P", "P", "P", "P", "P", "P", "B", "B", "B", "B", "B", "B", "P", "P", "P", "P", "P", "P", "B", "B", "B", "B", "B", "B", "P", "P", "P", "P", "P", "P", "B", "B", "B", "B", "B", "B", "P", "P", "P", "P", "P", "P", "B", "B", "B", "B", "B", "B", "P", "P", "P", "P", "P", "P", "B", "B", "B", "B", "B", "B", "P", "P", "P", "P", "P", "P", "B", "B", "B", "B", "B", "B", "P", "P", "P", "P", "P", "P", "B", "B", "B", "B", "B", "B", "P", "P", "P", "P", "P", "P", "B", "B", "B", "B", "B", "B", "P", "P", "P", "P", "P", "P", "La", "La", "La", "La", "P", "Zn", "Zn", "Zn", "La", "La", "Zn", "La", "Zn", "Zn", "Zn", "Zn", "Zn", "La", "La", "La", "Zn", "Zn", "Zn", "La", "La", "La"], "cartesian_positions_angstrom": [[1.91, 3.582, -15.763], [3.727, 7.235, -15.86], [5.106, 0.16, -15.255], [0.587, 6.325, -15.434], [1.954, 0.956, -15.077], [5.922, 3.284, -14.582], [3.771, 5.306, -14.475], [-0.024, 8.029, -13.182], [3.157, 2.978, -12.875], [3.145, 7.96, -12.713], [6.342, 5.266, -11.941], [0.001, 1.108, -11.917], [4.778, 3.196, -10.358], [1.587, 3.196, -10.355], [1.66, 6.849, -10.144], [4.73, 6.864, -10.136], [4.734, 9.159, -10.138], [1.668, 9.151, -10.138], [6.39, 3.194, -9.193], [3.188, 3.199, -9.192], [-0.008, 6.509, -9.07], [-0.004, 9.506, -9.068], [3.195, 6.503, -8.985], [3.199, 9.514, -8.983], [6.401, 1.583, -8.018], [6.401, 4.814, -8.024], [3.194, 1.595, -8.005], [3.197, 4.807, -8.012], [-0.003, 8.008, -7.832], [3.199, 8.008, -7.772], [4.801, 1.592, -6.853], [1.592, 1.593, -6.851], [1.594, 4.814, -6.857], [4.8, 4.814, -6.857], [4.814, 8.008, -6.712], [1.587, 8.009, -6.709], [1.594, 3.206, -5.711], [1.594, 6.382, -5.651], [1.593, 0.023, -5.651], [4.807, 3.204, -5.713], [4.808, 6.382, -5.652], [4.807, 0.022, -5.652], [3.201, 0.012, -4.525], [3.202, 3.205, -4.56], [3.201, 6.396, -4.525], [6.405, 0.015, -4.52], [6.405, 3.204, -4.556], [6.406, 6.393, -4.52], [3.205, 1.602, -3.399], [3.205, 4.807, -3.399], [3.205, 8.012, -3.399], [6.409, 1.602, -3.399], [6.409, 4.807, -3.399], [6.409, 8.012, -3.399], [4.807, 8.012, -2.266], [4.807, 1.602, -2.266], [4.807, 4.807, -2.266], [1.602, 8.012, -2.266], [1.602, 1.602, -2.266], [1.602, 4.807, -2.266], [4.807, 9.614, -1.133], [4.807, 3.205, -1.133], [4.807, 6.409, -1.133], [1.602, 9.614, -1.133], [1.602, 3.205, -1.133], [1.602, 6.409, -1.133], [0.0, 6.409, 0.0], [0.0, 0.0, 0.0], [0.0, 3.205, 0.0], [3.205, 6.409, 0.0], [3.205, 0.0, 0.0], [3.205, 3.205, 0.0], [0.0, 8.012, 1.133], [0.0, 1.602, 1.133], [0.0, 4.807, 1.133], [3.205, 8.012, 1.133], [3.205, 1.602, 1.133], [3.205, 4.807, 1.133], [1.602, 4.807, 2.266], [1.602, 8.012, 2.266], [1.602, 1.602, 2.266], [4.807, 4.807, 2.266], [4.807, 8.012, 2.266], [4.807, 1.602, 2.266], [1.602, 6.409, 3.399], [1.602, 0.0, 3.399], [1.602, 3.205, 3.399], [4.807, 6.409, 3.399], [4.807, 0.0, 3.399], [4.807, 3.205, 3.399], [3.204, 3.206, 4.534], [3.204, 6.407, 4.532], [3.204, -0.003, 4.528], [-0.001, 3.203, 4.542], [-0.001, 6.409, 4.542], [-0.0, -0.001, 4.542], [3.203, 4.808, 5.671], [3.203, 8.012, 5.66], [3.203, 1.597, 5.656], [-0.003, 4.806, 5.681], [-0.002, 8.012, 5.684], [-0.001, 1.598, 5.682], [1.62, 1.595, 6.805], [4.785, 1.595, 6.806], [1.619, 8.015, 6.81], [4.786, 8.015, 6.81], [4.798, 4.806, 6.816], [1.606, 4.806, 6.814], [4.788, 3.191, 7.939], [1.616, 3.191, 7.937], [4.789, 6.418, 7.946], [1.613, 6.418, 7.945], [1.622, -0.0, 7.954], [4.782, -0.001, 7.953], [6.407, 3.166, 9.029], [6.406, 6.438, 9.044], [6.406, 0.003, 9.039], [3.2, 3.201, 9.114], [3.2, 6.405, 9.122], [3.202, 0.006, 9.151], [6.406, 4.792, 10.069], [6.406, 8.059, 10.187], [6.406, 1.566, 10.183], [3.202, 4.798, 10.272], [3.201, 7.989, 10.288], [3.2, 1.632, 10.295], [4.904, 4.783, 11.287], [1.501, 4.782, 11.289], [1.546, 8.032, 11.391], [4.855, 8.038, 11.39], [1.543, 1.586, 11.393], [4.855, 1.591, 11.393], [5.282, 6.352, 12.403], [1.114, 6.349, 12.408], [1.165, 3.232, 12.459], [5.244, 3.237, 12.459], [1.536, 0.016, 12.599], [4.853, 0.029, 12.596], [3.212, 7.56, 13.944], [3.184, 1.902, 14.298], [-0.036, 4.719, 14.963], [0.011, 9.4, 15.073], [3.111, 5.206, 15.708], [3.196, 9.15, 16.46], [4.728, 6.932, 16.662], [0.424, 2.244, 16.783], [1.456, 6.713, 17.868], [3.299, 3.474, 17.97], [1.824, 0.559, 18.105], [5.267, 0.111, 18.618], [-0.043, 3.941, 18.495], [4.81, 6.252, 19.04], [-0.148, 7.974, 20.959], [3.183, 5.152, 20.791], [4.633, 2.566, 20.652], [3.02, 8.325, 20.555], [6.398, 5.004, 21.277], [1.421, 2.055, 21.059], [4.433, 6.796, 22.864], [0.356, 3.314, 24.007], [2.513, -0.038, 23.436], [1.268, 6.415, 23.7], [3.674, 3.645, 23.47], [5.637, 0.406, 23.189]]}}, {"contact_face": "(100)", "contact_strains_percent": [-4.5, -4.5], "area_angstrom2": 51.3, "formula": "B45La15P53Zn12", "electron_barrier_eV": 0.65, "hole_barrier_eV": 1.3, "interface_energy_J_per_m2": -0.74, "k_mesh": [4, 4, 1], "largest_force_eV_per_angstrom": 0.115, "relaxation_settled": true, "thickest_mixed_layer_angstrom": 3.2, "contact_atoms": 27, "contact_atoms_over_3.6_angstrom_from_the_semiconductors": 7, "structure_from_the_learned_potential": {"lattice_angstrom": [[3.205, 6.409, 0.0], [-6.409, 3.205, 0.0], [-1.391, 1.493, 37.206]], "species": ["P", "Zn", "Zn", "Zn", "Zn", "La", "La", "La", "La", "P", "P", "P", "P", "P", "B", "B", "B", "B", "B", "P", "P", "P", "P", "P", "B", "B", "B", "B", "B", "P", "P", "P", "P", "P", "B", "B", "B", "B", "B", "P", "P", "P", "P", "P", "B", "B", "B", "B", "B", "P", "P", "P", "P", "P", "B", "B", "B", "B", "B", "P", "P", "P", "P", "P", "B", "B", "B", "B", "B", "P", "P", "P", "P", "P", "B", "B", "B", "B", "B", "P", "P", "P", "P", "P", "B", "B", "B", "B", "B", "P", "P", "P", "P", "P", "B", "B", "B", "B", "B", "P", "P", "P", "P", "P", "La", "Zn", "La", "La", "Zn", "P", "Zn", "Zn", "P", "La", "La", "La", "La", "Zn", "Zn", "Zn", "Zn", "La", "La", "La", "La"], "cartesian_positions_angstrom": [[-2.021, 5.576, -14.831], [-0.842, 7.996, -14.942], [-6.126, 3.284, -14.546], [0.822, 2.832, -14.289], [-1.67, 1.369, -14.067], [-3.253, 3.608, -12.822], [0.005, 5.527, -12.687], [-3.105, 7.375, -12.657], [-0.057, 1.693, -11.57], [-4.789, 2.962, -10.328], [-1.62, 6.071, -10.207], [-1.618, 3.725, -10.197], [1.605, 5.966, -10.168], [1.624, 3.655, -10.17], [-3.159, 9.542, -9.114], [-3.23, 3.239, -9.124], [-0.004, 6.328, -9.058], [-0.007, 3.312, -9.065], [-3.199, 6.427, -9.049], [-0.008, 1.607, -8.019], [-3.167, 1.599, -8.014], [-3.28, 4.81, -7.937], [-3.143, 8.005, -7.899], [-0.008, 4.816, -7.838], [-1.596, 1.598, -6.847], [-4.842, 4.813, -6.81], [-1.552, 8.014, -6.807], [-1.644, 4.81, -6.788], [1.63, 4.804, -6.775], [-4.803, 3.206, -5.674], [1.596, 3.2, -5.658], [1.618, 6.418, -5.672], [-1.616, 3.195, -5.68], [-1.599, 6.414, -5.663], [0.008, 6.409, -4.536], [-3.206, 3.204, -4.535], [-3.206, 6.41, -4.53], [0.007, 0.001, -4.533], [-0.01, 3.205, -4.535], [-3.205, 1.602, -3.399], [-3.205, 4.807, -3.399], [-3.205, 8.012, -3.399], [-0.0, 1.602, -3.399], [0.0, 4.807, -3.399], [1.602, 4.807, -2.266], [-1.602, 1.602, -2.266], [-1.602, 4.807, -2.266], [-1.602, 8.012, -2.266], [-4.807, 4.807, -2.266], [1.602, 6.409, -1.133], [-1.602, 3.205, -1.133], [-1.602, 6.409, -1.133], [-4.807, 3.205, -1.133], [1.602, 3.205, -1.133], [-3.205, 6.409, 0.0], [-0.0, 0.0, 0.0], [-0.0, 3.205, 0.0], [0.0, 6.409, 0.0], [-3.205, 3.205, 0.0], [-3.205, 8.012, 1.133], [-0.0, 1.602, 1.133], [-0.0, 4.807, 1.133], [-3.205, 1.602, 1.133], [-3.205, 4.807, 1.133], [-1.602, 4.807, 2.266], [-1.602, 8.012, 2.266], [-4.807, 4.807, 2.266], [1.602, 4.807, 2.266], [-1.602, 1.602, 2.266], [-1.602, 6.409, 3.399], [-4.807, 3.205, 3.399], [1.602, 3.205, 3.399], [1.602, 6.409, 3.399], [-1.602, 3.205, 3.399], [0.001, 3.214, 4.534], [-0.001, 6.413, 4.536], [-3.206, 3.2, 4.535], [-3.203, 6.399, 4.534], [-0.001, -0.0, 4.533], [-0.013, 4.818, 5.675], [-3.206, 1.603, 5.679], [-3.201, 4.792, 5.675], [-3.198, 8.002, 5.661], [-0.004, 1.611, 5.661], [1.606, 4.829, 6.776], [-4.811, 4.777, 6.787], [-1.606, 7.971, 6.818], [-1.598, 1.646, 6.807], [-1.611, 4.804, 6.842], [1.599, 3.203, 7.858], [1.626, 6.462, 7.893], [-4.82, 3.15, 7.928], [-1.618, 6.376, 8.01], [-1.608, 3.23, 8.019], [0.068, 6.416, 9.044], [3.199, 6.409, 9.062], [-3.301, 6.405, 9.088], [0.077, 3.201, 9.09], [-3.269, 3.192, 9.131], [0.474, 4.832, 10.149], [-3.56, 8.038, 10.219], [-3.703, 4.824, 10.221], [0.012, 7.947, 10.25], [0.349, 1.577, 10.241], [-1.599, 3.494, 11.778], [-1.71, 7.736, 11.825], [1.148, 6.235, 12.655], [-4.869, 4.98, 13.108], [-1.818, 6.13, 13.651], [-3.558, 2.386, 13.79], [-0.066, 4.38, 14.762], [-1.185, 1.964, 14.708], [-3.827, 6.984, 14.894], [2.201, 5.968, 16.825], [-0.919, 7.43, 16.386], [0.782, 2.565, 17.171], [-2.716, 4.272, 16.196], [-2.045, 2.258, 18.608], [-4.762, 3.019, 18.744], [-0.637, 4.991, 18.44], [-2.878, 6.722, 18.549], [2.068, 5.665, 20.171], [-0.655, 7.183, 20.808], [0.62, 2.694, 20.54], [-2.769, 4.609, 20.687]]}, "structure_relaxed_in_r2scan": {"lattice_angstrom": [[3.205, 6.409, 0.0], [-6.409, 3.205, 0.0], [-1.343, 1.493, 37.358]], "species": ["P", "Zn", "Zn", "Zn", "Zn", "La", "La", "La", "La", "P", "P", "P", "P", "P", "B", "B", "B", "B", "B", "P", "P", "P", "P", "P", "B", "B", "B", "B", "B", "P", "P", "P", "P", "P", "B", "B", "B", "B", "B", "P", "P", "P", "P", "P", "B", "B", "B", "B", "B", "P", "P", "P", "P", "P", "B", "B", "B", "B", "B", "P", "P", "P", "P", "P", "B", "B", "B", "B", "B", "P", "P", "P", "P", "P", "B", "B", "B", "B", "B", "P", "P", "P", "P", "P", "B", "B", "B", "B", "B", "P", "P", "P", "P", "P", "B", "B", "B", "B", "B", "P", "P", "P", "P", "P", "La", "Zn", "La", "La", "Zn", "P", "Zn", "Zn", "P", "La", "La", "La", "La", "Zn", "Zn", "Zn", "Zn", "La", "La", "La", "La"], "cartesian_positions_angstrom": [[-2.018, 5.646, -14.908], [-0.884, 8.043, -14.956], [-6.123, 3.339, -14.569], [0.858, 2.841, -14.334], [-1.735, 1.383, -14.062], [-3.268, 3.682, -12.847], [-0.028, 5.496, -12.734], [-3.125, 7.35, -12.687], [-0.029, 1.706, -11.669], [-4.775, 3.002, -10.293], [-1.618, 6.045, -10.185], [-1.619, 3.677, -10.163], [1.599, 5.973, -10.161], [1.634, 3.637, -10.148], [-3.159, 9.548, -9.107], [-3.234, 3.234, -9.097], [-0.003, 6.323, -9.055], [-0.002, 3.298, -9.052], [-3.197, 6.417, -9.043], [-0.007, 1.6, -7.996], [-3.172, 1.592, -7.995], [-3.273, 4.807, -7.92], [-3.144, 8.002, -7.904], [-0.006, 4.809, -7.842], [-1.595, 1.593, -6.836], [-4.842, 4.812, -6.798], [-1.558, 8.012, -6.801], [-1.639, 4.806, -6.782], [1.631, 4.801, -6.777], [-4.804, 3.205, -5.668], [1.595, 3.201, -5.656], [1.619, 6.413, -5.67], [-1.614, 3.192, -5.674], [-1.598, 6.411, -5.661], [0.008, 6.409, -4.534], [-3.206, 3.204, -4.532], [-3.205, 6.409, -4.53], [0.006, -0.001, -4.53], [-0.009, 3.205, -4.532], [-3.205, 1.602, -3.399], [-3.205, 4.807, -3.399], [-3.205, 8.012, -3.399], [0.0, 1.602, -3.399], [0.0, 4.807, -3.399], [1.602, 4.807, -2.266], [-1.602, 1.602, -2.266], [-1.602, 4.807, -2.266], [-1.602, 8.012, -2.266], [-4.807, 4.807, -2.266], [1.602, 6.409, -1.133], [-1.602, 3.205, -1.133], [-1.602, 6.409, -1.133], [-4.807, 3.205, -1.133], [1.602, 3.205, -1.133], [-3.205, 6.409, 0.0], [0.0, 0.0, 0.0], [0.0, 3.205, 0.0], [0.0, 6.409, 0.0], [-3.205, 3.205, 0.0], [-3.205, 8.012, 1.133], [0.0, 1.602, 1.133], [0.0, 4.807, 1.133], [-3.205, 1.602, 1.133], [-3.205, 4.807, 1.133], [-1.602, 4.807, 2.266], [-1.602, 8.012, 2.266], [-4.807, 4.807, 2.266], [1.602, 4.807, 2.266], [-1.602, 1.602, 2.266], [-1.602, 6.409, 3.399], [-4.807, 3.205, 3.399], [1.602, 3.205, 3.399], [1.602, 6.409, 3.399], [-1.602, 3.205, 3.399], [0.002, 3.21, 4.531], [-0.0, 6.414, 4.534], [-3.205, 3.2, 4.533], [-3.203, 6.398, 4.53], [0.001, -0.003, 4.53], [-0.005, 4.817, 5.668], [-3.205, 1.603, 5.675], [-3.196, 4.792, 5.671], [-3.195, 7.998, 5.656], [0.002, 1.608, 5.656], [1.613, 4.826, 6.768], [-4.807, 4.778, 6.78], [-1.606, 7.973, 6.812], [-1.592, 1.64, 6.796], [-1.602, 4.804, 6.832], [1.609, 3.201, 7.847], [1.629, 6.458, 7.886], [-4.813, 3.152, 7.92], [-1.606, 6.377, 8.0], [-1.593, 3.225, 7.996], [0.076, 6.41, 9.048], [3.206, 6.417, 9.055], [-3.295, 6.401, 9.078], [0.094, 3.204, 9.068], [-3.254, 3.182, 9.111], [0.479, 4.824, 10.145], [-3.566, 8.04, 10.162], [-3.677, 4.813, 10.197], [0.026, 7.952, 10.238], [0.374, 1.591, 10.204], [-1.599, 3.498, 11.838], [-1.74, 7.624, 11.766], [1.137, 6.219, 12.733], [-4.913, 4.896, 13.136], [-1.88, 6.178, 13.693], [-3.543, 2.356, 13.806], [-0.101, 4.334, 14.761], [-1.219, 1.975, 14.734], [-3.932, 6.978, 14.87], [2.147, 5.911, 16.84], [-0.98, 7.52, 16.41], [0.691, 2.547, 17.18], [-2.727, 4.359, 16.226], [-2.102, 2.261, 18.623], [-4.762, 3.096, 18.76], [-0.64, 5.019, 18.508], [-2.937, 6.71, 18.6], [2.123, 5.755, 20.241], [-0.699, 7.222, 20.837], [0.723, 2.761, 20.574], [-2.664, 4.599, 20.824]]}}, {"contact_face": "(210)", "contact_strains_percent": [4.6, -6.5], "area_angstrom2": 61.6, "formula": "B60La14P69Zn12", "electron_barrier_eV": 0.73, "hole_barrier_eV": 1.22, "interface_energy_J_per_m2": -0.64, "rough_electron_barriers_at_the_semiconductors_upper_and_lower_faces_from_the_field_in_its_middle_eV": [0.81, 0.65], "k_mesh": [4, 4, 1], "largest_force_eV_per_angstrom": 0.117, "relaxation_settled": true, "thickest_mixed_layer_angstrom": 2.1, "contact_atoms": 26, "contact_atoms_over_3.6_angstrom_from_the_semiconductors": 9, "structure_from_the_learned_potential": {"lattice_angstrom": [[3.205, 6.409, 0.0], [-6.409, 6.409, 0.0], [-0.256, 0.005, 36.605]], "species": ["Zn", "Zn", "Zn", "P", "P", "La", "La", "La", "La", "P", "P", "P", "P", "P", "P", "B", "B", "B", "B", "B", "B", "P", "P", "P", "P", "P", "P", "B", "B", "B", "B", "B", "B", "P", "P", "P", "P", "P", "P", "B", "B", "B", "B", "B", "B", "P", "P", "P", "P", "P", "P", "B", "B", "B", "B", "B", "B", "P", "P", "P", "P", "P", "P", "B", "B", "B", "B", "B", "B", "P", "P", "P", "P", "P", "P", "B", "B", "B", "B", "B", "B", "P", "P", "P", "P", "P", "P", "B", "B", "B", "B", "B", "B", "P", "P", "P", "P", "P", "P", "B", "B", "B", "B", "B", "B", "P", "P", "P", "P", "P", "P", "B", "B", "B", "B", "B", "B", "P", "P", "P", "P", "P", "P", "B", "B", "B", "B", "B", "B", "P", "P", "P", "P", "P", "P", "La", "La", "La", "Zn", "La", "P", "Zn", "Zn", "La", "La", "Zn", "Zn", "La", "La", "Zn", "Zn", "La", "La", "Zn", "Zn"], "cartesian_positions_angstrom": [[-0.449, 9.563, -14.658], [-1.025, 7.06, -14.785], [1.38, 7.161, -14.374], [-3.303, 4.749, -12.961], [-0.01, 1.552, -13.122], [-0.503, 4.389, -12.935], [-2.924, 11.497, -12.804], [-3.55, 7.687, -12.149], [0.224, 8.147, -11.685], [-1.572, 6.026, -10.242], [1.607, 3.615, -10.242], [1.635, 5.926, -10.221], [-1.675, 9.993, -10.217], [-1.541, 3.692, -10.17], [-4.863, 5.947, -10.176], [-3.212, 6.319, -9.113], [-3.202, 3.309, -9.113], [0.016, 6.326, -9.083], [0.02, 3.307, -9.059], [-3.209, 12.706, -9.046], [-3.222, 9.694, -9.049], [0.002, 1.6, -8.042], [0.018, 8.021, -8.046], [-3.217, 8.001, -8.038], [-3.206, 4.81, -7.863], [0.014, 4.816, -7.836], [-3.215, 11.206, -7.82], [-1.602, 8.009, -6.879], [-1.594, 1.61, -6.864], [-4.81, 8.004, -6.861], [-1.601, 4.809, -6.756], [-1.6, 11.214, -6.748], [1.602, 4.811, -6.726], [-1.6, 3.189, -5.671], [-1.602, 6.43, -5.675], [-1.598, 9.59, -5.674], [-4.806, 6.426, -5.667], [1.601, 3.18, -5.664], [1.603, 6.436, -5.663], [3.206, 6.424, -4.532], [-0.0, 3.191, -4.532], [-0.002, 6.424, -4.534], [0.002, 9.6, -4.536], [-3.203, 6.424, -4.535], [-3.202, 9.6, -4.535], [0.0, 1.602, -3.399], [0.0, 4.807, -3.399], [0.0, 8.012, -3.399], [-3.205, 4.807, -3.399], [-3.205, 8.012, -3.399], [-3.205, 11.216, -3.399], [-1.602, 11.216, -2.266], [-4.807, 8.012, -2.266], [1.602, 4.807, -2.266], [1.602, 8.012, -2.266], [-1.602, 4.807, -2.266], [-1.602, 8.012, -2.266], [-4.807, 6.409, -1.133], [1.602, 3.205, -1.133], [1.602, 6.409, -1.133], [-1.602, 3.205, -1.133], [-1.602, 6.409, -1.133], [-1.602, 9.614, -1.133], [0.0, 9.614, 0.0], [-3.205, 6.409, 0.0], [-3.205, 9.614, 0.0], [3.205, 6.409, 0.0], [0.0, 3.205, 0.0], [0.0, 6.409, 0.0], [-3.205, 4.807, 1.133], [-3.205, 8.012, 1.133], [-3.205, 11.216, 1.133], [0.0, 1.602, 1.133], [0.0, 4.807, 1.133], [0.0, 8.012, 1.133], [1.602, 8.012, 2.266], [-1.602, 4.807, 2.266], [-1.602, 8.012, 2.266], [-1.602, 11.216, 2.266], [-4.807, 8.012, 2.266], [1.602, 4.807, 2.266], [-1.602, 3.205, 3.399], [-1.602, 6.409, 3.399], [-1.602, 9.614, 3.399], [-4.807, 6.409, 3.399], [1.602, 3.205, 3.399], [1.602, 6.409, 3.399], [3.204, 6.41, 4.536], [0.0, 3.206, 4.534], [0.0, 6.409, 4.536], [-0.0, 9.613, 4.536], [-3.205, 6.409, 4.536], [-3.204, 9.613, 4.534], [-0.004, 1.605, 5.669], [-0.001, 4.805, 5.671], [-0.0, 8.011, 5.672], [-3.206, 4.806, 5.671], [-3.203, 8.012, 5.67], [-3.205, 11.214, 5.669], [-4.809, 8.014, 6.796], [1.603, 4.819, 6.804], [-1.605, 11.204, 6.805], [-1.603, 4.804, 6.807], [-1.6, 7.998, 6.809], [-1.606, 1.616, 6.812], [-4.808, 6.407, 7.921], [1.598, 3.211, 7.928], [-1.6, 9.593, 7.945], [1.596, 6.428, 7.942], [-1.596, 6.391, 7.95], [-1.614, 3.218, 7.962], [0.004, 0.032, 9.054], [-3.21, 9.587, 9.058], [-3.215, 6.366, 9.056], [0.006, 3.248, 9.075], [0.009, 6.417, 9.106], [-0.017, 9.6, 9.119], [-3.195, 11.225, 10.133], [0.005, 1.663, 10.187], [-3.216, 7.941, 10.171], [0.019, 4.835, 10.253], [-3.244, 4.795, 10.25], [-0.004, 7.997, 10.28], [-4.805, 7.996, 11.309], [-1.622, 4.824, 11.342], [1.691, 4.811, 11.346], [-1.661, 7.966, 11.371], [-1.558, 1.627, 11.386], [-1.684, 11.227, 11.377], [-4.372, 9.564, 12.401], [2.076, 6.415, 12.486], [-2.035, 9.584, 12.474], [-5.199, 6.462, 12.522], [-1.553, 3.277, 12.511], [-1.795, 6.357, 12.558], [0.077, 7.939, 14.014], [0.306, 4.607, 14.208], [-3.701, 4.888, 14.587], [-0.21, 0.576, 15.081], [-3.547, 8.269, 14.925], [-1.47, 6.104, 16.145], [-3.115, 10.99, 16.277], [-1.017, 8.916, 16.831], [-1.193, 3.306, 17.364], [1.103, 6.362, 17.522], [-5.39, 6.954, 17.319], [-4.497, 9.418, 17.786], [-5.074, 4.253, 19.173], [-2.566, 6.839, 18.761], [0.314, 8.219, 19.908], [-1.94, 4.184, 20.412], [1.12, 4.854, 20.345], [0.437, 1.61, 20.556], [-3.148, 8.851, 21.466], [-3.563, 5.944, 21.555]]}, "structure_relaxed_in_r2scan": {"lattice_angstrom": [[3.205, 6.409, 0.0], [-6.409, 6.409, 0.0], [-0.316, 0.08, 36.732]], "species": ["Zn", "Zn", "Zn", "P", "P", "La", "La", "La", "La", "P", "P", "P", "P", "P", "P", "B", "B", "B", "B", "B", "B", "P", "P", "P", "P", "P", "P", "B", "B", "B", "B", "B", "B", "P", "P", "P", "P", "P", "P", "B", "B", "B", "B", "B", "B", "P", "P", "P", "P", "P", "P", "B", "B", "B", "B", "B", "B", "P", "P", "P", "P", "P", "P", "B", "B", "B", "B", "B", "B", "P", "P", "P", "P", "P", "P", "B", "B", "B", "B", "B", "B", "P", "P", "P", "P", "P", "P", "B", "B", "B", "B", "B", "B", "P", "P", "P", "P", "P", "P", "B", "B", "B", "B", "B", "B", "P", "P", "P", "P", "P", "P", "B", "B", "B", "B", "B", "B", "P", "P", "P", "P", "P", "P", "B", "B", "B", "B", "B", "B", "P", "P", "P", "P", "P", "P", "La", "La", "La", "Zn", "La", "P", "Zn", "Zn", "La", "La", "Zn", "Zn", "La", "La", "Zn", "Zn", "La", "La", "Zn", "Zn"], "cartesian_positions_angstrom": [[-0.391, 9.574, -14.738], [-1.028, 7.059, -14.838], [1.374, 6.973, -14.368], [-3.31, 4.722, -12.93], [-0.026, 1.462, -13.149], [-0.498, 4.316, -12.99], [-2.956, 11.426, -12.779], [-3.608, 7.59, -12.311], [0.203, 8.205, -11.814], [-1.574, 6.063, -10.24], [1.617, 3.625, -10.217], [1.614, 5.979, -10.189], [-1.664, 10.002, -10.186], [-1.547, 3.658, -10.169], [-4.849, 5.968, -10.153], [-3.205, 6.323, -9.104], [-3.198, 3.304, -9.098], [0.005, 6.328, -9.066], [0.02, 3.307, -9.065], [-3.213, 12.72, -9.044], [-3.219, 9.708, -9.039], [0.002, 1.606, -8.028], [0.011, 8.02, -8.024], [-3.215, 8.01, -8.025], [-3.199, 4.814, -7.863], [0.01, 4.815, -7.835], [-3.217, 11.218, -7.816], [-1.603, 8.014, -6.867], [-1.596, 1.611, -6.856], [-4.81, 8.008, -6.856], [-1.601, 4.806, -6.75], [-1.596, 11.218, -6.748], [1.598, 4.814, -6.724], [-1.602, 3.189, -5.666], [-1.603, 6.431, -5.672], [-1.599, 9.595, -5.67], [-4.805, 6.428, -5.666], [1.599, 3.185, -5.663], [1.603, 6.435, -5.66], [3.206, 6.424, -4.531], [-0.001, 3.19, -4.53], [-0.002, 6.425, -4.533], [0.0, 9.6, -4.533], [-3.204, 6.424, -4.534], [-3.204, 9.601, -4.534], [0.0, 1.602, -3.399], [0.0, 4.807, -3.399], [0.0, 8.012, -3.399], [-3.205, 4.807, -3.399], [-3.205, 8.012, -3.399], [-3.205, 11.216, -3.399], [-1.602, 11.216, -2.266], [-4.807, 8.012, -2.266], [1.602, 4.807, -2.266], [1.602, 8.012, -2.266], [-1.602, 4.807, -2.266], [-1.602, 8.012, -2.266], [-4.807, 6.409, -1.133], [1.602, 3.205, -1.133], [1.602, 6.409, -1.133], [-1.602, 3.205, -1.133], [-1.602, 6.409, -1.133], [-1.602, 9.614, -1.133], [0.0, 9.614, 0.0], [-3.205, 6.409, 0.0], [-3.205, 9.614, 0.0], [3.205, 6.409, 0.0], [0.0, 3.205, 0.0], [0.0, 6.409, 0.0], [-3.205, 4.807, 1.133], [-3.205, 8.012, 1.133], [-3.205, 11.216, 1.133], [0.0, 1.602, 1.133], [0.0, 4.807, 1.133], [0.0, 8.012, 1.133], [1.602, 8.012, 2.266], [-1.602, 4.807, 2.266], [-1.602, 8.012, 2.266], [-1.602, 11.216, 2.266], [-4.807, 8.012, 2.266], [1.602, 4.807, 2.266], [-1.602, 3.205, 3.399], [-1.602, 6.409, 3.399], [-1.602, 9.614, 3.399], [-4.807, 6.409, 3.399], [1.602, 3.205, 3.399], [1.602, 6.409, 3.399], [3.204, 6.41, 4.533], [0.001, 3.206, 4.532], [0.001, 6.408, 4.534], [-0.0, 9.613, 4.533], [-3.205, 6.408, 4.532], [-3.204, 9.611, 4.532], [-0.002, 1.605, 5.666], [0.001, 4.806, 5.668], [0.001, 8.011, 5.668], [-3.204, 4.806, 5.668], [-3.201, 8.009, 5.666], [-3.205, 11.214, 5.664], [-4.806, 8.013, 6.79], [1.605, 4.815, 6.799], [-1.604, 11.206, 6.798], [-1.6, 4.804, 6.802], [-1.599, 7.998, 6.804], [-1.604, 1.615, 6.806], [-4.805, 6.407, 7.915], [1.602, 3.209, 7.922], [-1.595, 9.595, 7.936], [1.6, 6.425, 7.934], [-1.591, 6.392, 7.945], [-1.609, 3.217, 7.953], [0.007, 0.03, 9.046], [-3.206, 9.587, 9.046], [-3.213, 6.364, 9.048], [0.01, 3.245, 9.067], [0.016, 6.418, 9.097], [-0.012, 9.6, 9.104], [-3.193, 11.223, 10.127], [0.012, 1.659, 10.182], [-3.211, 7.945, 10.157], [0.023, 4.831, 10.244], [-3.235, 4.789, 10.236], [0.006, 8.002, 10.267], [-4.796, 7.996, 11.294], [-1.618, 4.814, 11.341], [1.695, 4.81, 11.333], [-1.656, 7.968, 11.349], [-1.544, 1.635, 11.384], [-1.678, 11.226, 11.355], [-4.376, 9.56, 12.38], [2.075, 6.413, 12.464], [-2.023, 9.581, 12.437], [-5.176, 6.456, 12.481], [-1.493, 3.278, 12.524], [-1.769, 6.366, 12.524], [0.068, 7.929, 13.999], [0.377, 4.635, 14.262], [-3.636, 4.87, 14.466], [-0.313, 0.61, 15.209], [-3.622, 8.212, 14.902], [-1.506, 6.148, 16.131], [-3.139, 11.008, 16.208], [-1.035, 8.791, 16.777], [-1.246, 3.325, 17.382], [1.021, 6.336, 17.675], [-5.456, 7.024, 17.377], [-4.456, 9.423, 17.774], [-4.936, 4.25, 19.086], [-2.653, 6.869, 18.821], [0.306, 8.218, 20.048], [-1.877, 4.202, 20.446], [1.219, 4.762, 20.45], [0.353, 1.63, 20.645], [-3.148, 8.944, 21.545], [-3.624, 5.914, 21.616]]}}], "notes_on_the_results": {"notes": ["in cells 1, 2 and 3 the two interfaces together are rich in the semiconductor's anions, as the search could choose among a face's endings and add atoms; a real contact with fewer to draw on could have another barrier", "in all of its cells the two crystals have mixed, so the interface isn't abrupt: the barrier there is that of the mixed layer found, and not of the contact's own crystal and face, and the interface energy includes the heat of that reaction, as far as this thin cell and short search let it go", "the search could add or remove atoms at the chemical potentials given, as if from a reservoir, and the interface energy includes what that gained; had the two crystals been their only source, with pure elements left over, the same cells would give 0.00 J/m², or less if those elements reacted in turn", "in cells 1 and 3 the thin contact has sheared, changed its structure or lost its order, as most atoms in its middle have left its crystal's sites, and the interface energy includes what that gained"]}, "run_times": ["structure search with the learned potential PET-MAD, 3 runs (135 to 164 atoms): 643 to 726 s each on 16 vCPUs (AMD EPYC).", "r²SCAN relaxation in our DFT code, 2 runs (155 to 164 atoms): 177 to 394 s each on 16 vCPUs (AMD EPYC, Intel Xeon).", "r²SCAN single point in our DFT code (164 atoms): 560 s on 16 vCPUs (AMD EPYC).", "r²SCAN single point in our DFT code (155 atoms): 84 s on 16 vCPUs (AMD EPYC).", "structure search with the learned potential PET-MAD, 3 runs (125 to 156 atoms): 782 to 1,330 s each on 16 vCPUs (AMD EPYC).", "r²SCAN relaxation of a contact's cell in our DFT code (125 atoms): 59 s on 16 vCPUs (AMD EPYC).", "r²SCAN single point of a contact's cell in our DFT code (125 atoms): 64 s on 16 vCPUs (AMD EPYC).", "r²SCAN single point of the bulk semiconductor in our DFT code (2 atoms): 3 s on 16 vCPUs (AMD EPYC).", "r²SCAN single points of the bulk references in our DFT code, 5 runs (1 to 12 atoms): 4 to 11 s each on 8 vCPUs (AMD EPYC, Intel Xeon).", "r²SCAN single points of the bulk references in our DFT code (2 atoms): 4 s on 16 vCPUs (AMD EPYC)."]}